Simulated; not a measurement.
{"material": "amorphous Hf₃₈Zr₂₉La₂₁Mg₁₂ oxide", "nominal_atomic_percent": {"Hf": 13.69, "La": 7.57, "Mg": 4.32, "O": 63.96, "Zr": 10.45}, "how_its_cells_were_made": "The learned potential PET-MAD-S 1.6 cooled 6 melts of about 101 atoms (starting temperature 4200 to 4500 K) at 93 to 290 K/ps, with its pressure corrected to DFT's, to 45% of their starting temperature, and then to 300 K in a few ps. VASP, in r²SCAN+rVV10 without spin, then relaxed each glass's atoms and volume at 0 K. Springs kept the hot anions from pairing. So fast a quench leaves more disorder than a real glass has, and the composition may really crystallise or unmix.", "cells": 6, "density": {"method": "The volume that VASP's r²SCAN+rVV10 gave after the learned potential's quench.", "known_error": "It was 4% from the measured density (root mean square) in 45 oxide glasses and dense films.", "g_per_cm3": 7.06}, "thermal_conductivity": {"method": "Calculated by the harmonic theory of Allen and Feldman, in r²SCAN+rVV10 without spin, by our plane-wave PAW DFT code. That relaxed each cell's atoms again at its volume, to 0.003 eV/Å, and found its force constants by perturbation theory, at 500 eV and Γ. They were interpolated to 4×4×4 wavevectors, with the long-ranged forces of the Born charges. A mode's diffusivity sums its couplings to the others by the heat flux, and we gave that sum's delta function a Gaussian's standard deviation of 1 to 1.1 meV, which is four spacings of the lower half of the modes. The modes have Bose–Einstein statistics, and the structure is frozen at every temperature. Anharmonicity, the long free paths of sound waves, any electrons' heat and a film's interfaces are left out.", "known_error": "It usually reads low, and it failed its check on films. For about 55 bulk oxide glasses at room temperature, it gave a median 0.8 of the measured value, and 0.65 to 1.1 for eight in ten. About a quarter of those were measured as diffusivities, which we multiplied by our own heat capacities. For 19 oxide and nitride films the median was 0.8 too, but that range was 0.5 to 1.6, and it predicted the changes between one laboratory's films no better than assuming none. In–Zn and In–Ga–Zn oxides read 0.45 to 0.75, and no oxide of Hf or Zr could be checked. Other temperatures are nearly unchecked, and the cold values can be much lower still, as Si₃N₄'s was at 100 K.", "numerical_tests": "In tests on three to fourteen oxide cells each, other k-points, a higher cutoff or HSE06 moved the value at 300 K by under 2%. Twice the atoms moved Al₂O₃'s by 2%, and SiO₂'s by −1 ± 8%. VASP's force constants, with our own sum, agreed within 3% in two cells.", "at_300_k_w_per_m_k": 0.823, "its_standard_error_over_the_cells": 0.007, "by_cell_at_300_k_w_per_m_k": {"1": 0.813, "2": 0.848, "3": 0.825, "4": 0.794, "5": 0.827, "6": 0.831}, "thermal_diffusivity_at_300_k_mm2_per_s": 0.336, "by_temperature_w_per_m_k": {"100 K": 0.406, "150 K": 0.567, "200 K": 0.684, "250 K": 0.766, "300 K": 0.823, "400 K": 0.892, "500 K": 0.93, "600 K": 0.952}}, "minimum_thermal_conductivity": {"method": "Cahill and Pohl's formula, for comparison, with the speeds of sound from Voigt's averages of VASP's r²SCAN+rVV10 elastic constants. For those a learned potential proposed how the ions follow a strain.", "known_error": "For about 75 oxides and nitrides, the value at 300 K was a median 1.0 times the measured one, and 0.7 to 1.6 for eight in ten. Such cells' Young's moduli average about a fifth under the measured ones, so the speeds are probably a tenth low.", "longitudinal_and_transverse_speeds_km_per_s": [4.99, 2.59], "at_300_k_w_per_m_k": 0.91, "at_high_temperature_w_per_m_k": 1.0}, "thermodynamics": {"method": "Our harmonic sums over the same r²SCAN+rVV10 modes of our DFT code, at constant volume.", "known_error": "They weren't checked against measurements. They leave out anharmonicity, expansion, the glass transition and the configurational entropy.", "heat_capacity_j_per_g_k": {"100 K": 0.146, "150 K": 0.22, "200 K": 0.276, "250 K": 0.318, "300 K": 0.347, "400 K": 0.384, "500 K": 0.404, "600 K": 0.416}, "vibrational_entropy_at_300_k_j_per_k_and_mole_of_atoms": 20.7, "zero_point_energy_mev_per_atom": 64.3}, "vibrations": {"method": "Our sums over the same harmonic r²SCAN+rVV10 modes and Allen–Feldman diffusivities of our DFT code, with the cells pooled. A participation ratio is 1 where all atoms share a mode's energy equally.", "known_error": "They weren't checked against measurements. In four cells of various glasses, VASP's wavenumbers agreed within about 5 cm⁻¹ (root mean square). So small a cell describes the lowest band poorly, and overstates a localised mode's participation ratio.", "columns": ["per cent of the modes", "their mean diffusivity in mm²/s", "per cent of the conductivity at 300 K", "their mean participation ratio at Γ", "per cent of the infrared intensity at Γ, by the Born charges of every cell"], "by_wavenumber_per_cm": {"0 to 50": [1.7, 0.877, 5.7, 0.2, 0.2], "50 to 100": [8.2, 0.465, 14.5, 0.21, 1.1], "100 to 150": [10.0, 0.389, 14.4, 0.27, 2.3], "150 to 200": [9.1, 0.339, 11.1, 0.34, 4.7], "200 to 250": [8.6, 0.297, 8.9, 0.39, 8.4], "250 to 300": [8.2, 0.288, 7.8, 0.37, 11.3], "300 to 350": [7.7, 0.3, 7.2, 0.37, 15.3], "350 to 400": [7.8, 0.311, 7.2, 0.37, 14.7], "400 to 450": [7.6, 0.318, 6.6, 0.36, 14.1], "450 to 500": [7.3, 0.295, 5.5, 0.34, 10.2], "500 to 550": [6.6, 0.269, 4.1, 0.32, 6.8], "550 to 600": [5.3, 0.263, 3.0, 0.29, 4.9], "600 to 650": [3.7, 0.233, 1.6, 0.25, 2.1], "650 to 700": [3.3, 0.231, 1.3, 0.26, 1.4], "700 to 750": [2.9, 0.183, 0.8, 0.18, 1.3], "750 to 800": [1.7, 0.083, 0.2, 0.09, 0.8], "800 to 850": [0.4, 0.02, 0.0, 0.03, 0.3]}}, "dielectric_response": {"method": "Perturbation theory in r²SCAN+rVV10 by our DFT code, on a shifted 2×2×2 mesh, with the ions' part from the harmonic modes at Γ. One soft mode can dominate that part in a cell, so these are medians over every cell.", "known_error": "These weren't themselves checked against measurements. In 356 oxide cells both constants were a median 2% above those of a method in VASP, whose static constant erred by about 25% against measured oxides. That one was 1.6 to 1.8 times too high for five of nine films with much La or Zr, and only 0.4 to 0.6 of the four highest measured constants, those of Nb₂O₅, SrTa₂O₆, LaLuO₃ and a bismuth borate.", "electronic_dielectric_constant": 4.31, "static_dielectric_constant": 21.9, "mean_born_charges_e": {"Hf": 4.88, "La": 4.23, "Mg": 2.17, "O": -2.5, "Zr": 4.97}}, "notes_on_the_results": {"remarks": ["1 of the 6 melts showed Bragg peaks at first, and ended amorphous only when cooled again, faster."]}, "run_times": ["r²SCAN+rVV10 relaxation, perturbation theory with a field and Allen–Feldman sums in our DFT code, 6 runs (97 to 103 atoms): 513 to 888 s each on 16 vCPUs (AMD EPYC)."]}